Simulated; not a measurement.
{"formula": "Ba2CuMn2F14", "space_group": "C2/c", "property": "Bader charges", "method": {"name": "r²SCAN+U (U = 3 eV on Cu and 1.7 eV on Mn), with Bader's analysis of the density", "program": "our DFT code", "known_error": "In our tests on over 100 crystals, our DFT code's and VASP's mean charges of an element differed by 0.01 e in the median, and by about 0.3 e at most, in perchlorates, where our DFT code's match a calculation with all the electrons."}, "notes": ["Sites are numbered by element in the order of the structure's list, and are given only where an element's atoms differ by 0.05 e or more.", "A Bader charge is not an oxidation state: in a salt it's usually smaller, and in an alloy it also counts how the atoms share the space.", "Our own script averages the atoms' charges, and gives any maximum of the density on a bond between two like atoms of a non-metal or metalloid to those atoms.", "The remaining notes are on the crystal's structure and ground state.", "In our tests on five chlorides and bromides, the gap in r²SCAN with a U was up to 1.5 eV too narrow. We have tested no fluoride, whose gap may be several eV too narrow.", "r²SCAN+U can choose the wrong magnetic order, or give one to a crystal that really has none.", "Where Cu is beyond divalent, the gap and the moments can be false: r²SCAN with a U gave both to LaCuO₃, whose films are paramagnetic metals (Wang et al., arXiv:2504.07369, 2025)."], "caution": "The crystal's structure or ground state is in some doubt; see the notes after the results.", "structure": {"cell": {"a": 14.008, "b": 5.175, "c": 14.969, "beta": 89.2}, "sites": [["Ba", "8f", 0.1692, 0.4446, 0.127], ["Cu", "4a", 0, 0, 0], ["Mn", "8f", 0.131, 0.4922, 0.3783], ["F", "8f", 0.0131, 0.4404, 0.8431], ["F", "8f", 0.0608, 0.0491, 0.1056], ["F", "8f", 0.0842, 0.3192, 0.4773], ["F", "8f", 0.1407, 0.2121, 0.3098], ["F", "8f", 0.1335, 0.2174, 0.9487], ["F", "8f", 0.1837, 0.3207, 0.7878], ["F", "8f", 0.2506, 0.4302, 0.4199]], "relaxed_in": "r²SCAN+U (U = 3 eV on Cu and 1.7 eV on Mn)", "starting_structure": "a calculated one from the Materials Project"}, "values": {"mean_charges_e": {"Ba": 1.78, "Cu": 1.45, "Mn": 2.26, "F": -0.68}, "charges_of_unlike_sites_e": {"F1": -0.64, "F2": -0.74, "F3": -0.69, "F4": -0.64, "F5": -0.7, "F6": -0.68, "F7": -0.69}, "mean_basin_volumes_Å3": {"Ba": 24.1, "Cu": 9.3, "Mn": 6.2, "F": 14.0}}, "ground_state": {"method": "r²SCAN+U", "program": "our DFT code", "energy_above_hull_meV_per_atom": 58, "magnetic_order": "ferrimagnetic", "kind_of_order_is_decided_in_this_method": false}, "notes_on_the_results": {"notes": ["The remaining notes are on the crystal's structure and ground state.", "The magnetic order is undecided, since the lowest states are too close to rank with confidence."]}, "run_times": {"this_property": ["Our DFT code, r²SCAN+U single point with Bader charges (38 atoms, 80 k-points, spin-polarised): 1.9 min on 16 vCPUs (AMD EPYC)."]}}